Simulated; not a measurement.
{"formula": "Hf4AuSb", "space_group": "C2/m", "property": "Mössbauer parameters", "of": {"nucleus": "121Sb"}, "method": {"name": "r²SCAN", "program": "dft", "known_error": "In our tests its isomer shifts missed 16 measured ones by 0.5 mm/s on average, and its quadrupole couplings missed 83 measured ones of various elements, three of them Sb's, by 10% in the median."}, "notes": ["The parameters are for atoms at rest. Velocities are for the γ ray of 37.13 keV. The coupling is eQVzz, for the ground level's tabulated quadrupole moment Q of −543 mb (Stone, IAEA, INDC(NDS)-0833, 2021).", "The isomer shift is against InSb, from the density at the nucleus by a straight line that is fitted to the measured shifts of 16 sites. In our tests that line put InSb itself at +0.47 mm/s, and not at zero. How well it ranks similar crystals hasn't been tested.", "Spin–orbit coupling is left out, which can move the gradients at and beside Hf, Au and Sb. In our tests it moved some heavy elements' by next to nothing, and Bi's in Bi₂Se₃ by over half."], "structure": {"cell": {"a": 4.987, "b": 10.207, "c": 4.956, "beta": 93.47}, "sites": [["Hf", "4g", 0, 0.3361, 0], ["Hf", "4h", 0, 0.1625, 0.5], ["Au", "2a", 0, 0, 0], ["Sb", "2d", 0, 0.5, 0.5]], "relaxed_in": "r²SCAN", "starting_structure": "a calculated one from the Alexandria database"}, "values": {"sites": {"Sb": {"isomer_shift_mm_per_s": 1.46, "quadrupole_coupling_mm_per_s": -4.74, "Vzz_1e21_V_per_m2": 10.8, "asymmetry": 0.56, "Vzz_axis": "along b"}}}, "ground_state": {"method": "r²SCAN", "program": "dft", "energy_above_hull_meV_per_atom": 96, "magnetic_order": "none"}, "notes_on_the_results": {"notes": ["By Löwdin's projections, Sb's valence shell holds 1.47 s and 3.70 p electrons, of which the p orbital along the axis of Vzz holds 1.15 electrons, and the two across it 1.27 each on average. These counts move charge from anions to cations, so they compare only between sites with like neighbours, and to about 0.03 electron. In our tests an imbalance of under 0.2 electron followed the gradient poorly. In a few test crystals an s electron was worth about −19 mm/s of shift, and a p electron +1."]}, "run_times": {"this_property": ["r²SCAN single point with electric field gradients, 2 runs (6 atoms): 62 s (1,617 k-points) and 73 s (3,402 k-points) on 16 vCPUs (Intel Xeon).", "r²SCAN single point (6 atoms, 720 k-points): 92 s on 4 vCPUs (Intel Xeon).", "Together these used 42 vCPU-minutes."]}}